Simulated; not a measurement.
{"formula": "Ba4Ir6O19", "space_group": "I23", "property": "vacancy", "of": {"defect": "O vacancy", "site": ["O", "2a", 0, 0, 0], "charge": 0}, "method": {"name": "r²SCAN supercell, relaxed in a fixed cell", "program": "dft", "known_error": "In 25 pure metals the vacancy's energy was 0.3 eV from the measured one on average and up to 1.1 eV off, and O's in twelve oxides 0.8 eV and up to 1.9; no alloy or metallic compound was checked, and of magnetic compounds only two oxides, whose O vacancies were 0.3 and 0.9 eV too high."}, "notes": ["It is in an antiferromagnetic supercell of 58 atoms that repeats every 8.2 Å.", "In the compound the chemical potential of O is at most its element's, and wherever it is lower, the vacancy costs less by as much.", "An element's sites are numbered in the order in which the structure lists them.", "The values leave out spin–orbit coupling.", "The remaining notes are on the crystal's structure and ground state.", "Without a U, r²SCAN can turn an insulating oxide or halide with moments into a metal.", "The magnetic orders were compared without spin–orbit coupling, which is strong on Ir, and can change which is lowest.", "r²SCAN can give a metal moments that are too large, or that the real one lacks, and can choose the wrong order."], "caution": "The crystal's structure or ground state is in some doubt; see the notes after the results.", "structure": {"cell": {"a": 9.435}, "sites": [["Ba", "8c", 0.1544, 0.1544, 0.1544], ["Ir", "12e", 0.1597, 0.5, 0], ["O", "2a", 0, 0, 0], ["O", "12d", 0.3634, 0, 0], ["O", "24f", 0.0093, 0.2962, 0.6533]], "relaxed_in": "r²SCAN", "starting_structure": "a guess, made by putting other elements into another crystal's structure, and relaxing or resizing it with learned potentials"}, "values": {"formation_energy_with_its_atom_put_in_its_element_eV": 1.07, "the_same_with_no_atom_moved_eV": 3.27, "element_as": "O₂ molecules", "change_of_net_moment_muB": 0.0}, "ground_state": {"method": "r²SCAN", "program": "dft", "energy_above_hull_meV_per_atom": 0, "magnetic_order": "antiferromagnetic"}, "notes_on_the_results": {"notes": ["Of the sites that DFT relaxed, the cheapest is O1.", "Relaxing moves the nearest atoms: 4 Ba by 0.54 Å outwards on average.", "A learned potential (PET-OMat) gave DFT its first guesses, and found no other low minimum by pushing the atoms around this vacancy. From the undistorted crystal, DFT reached the same energy. Also relaxed: O2, 1.74 eV higher (its largest move is O's 0.21 Å); another O2, 1.75 eV higher (its largest move is O's 0.21 Å); a third O2, 1.81 eV higher (its largest move is O's 0.17 Å); a fourth O2, 1.85 eV higher. That comparison is only on the relaxation's coarser k-points. Further sites were relaxed only with that potential, which puts O3, another O3, a third O3 and 3 more higher, though it can misrank them.", "The remaining notes are on the crystal's structure and ground state.", "Spin–orbit coupling takes the ground state's density of states at the Fermi level from 0.28 to 0.46 per eV per atom.", "By the formula's charges, its Ir has four 5d electrons, and in an octahedron spin–orbit coupling usually leaves such an ion with no moment (J = 0). So the real crystal may well have no moments on Ir, and no order of them. In our tests K₂OsBr₆ and Ba₂YIrO₆ kept their moments even with the coupling, though both are really non-magnetic (Warzanowski et al., doi:10.1103/PhysRevB.108.125120, 2023; and Hammerath et al., arXiv:1707.06027, 2017).", "Spin–orbit coupling takes the ground state's largest spin moment from 0.44 to 0.22 μB."]}, "run_times": {"this_property": ["The learned potential PET-OMat, relaxations of a supercell with a vacancy (57 atoms, 11 defect positions): 48 s on 16 vCPUs (AMD EPYC).", "r²SCAN relaxation in a fixed cell, 7 runs (18 k-points, spin-polarised): from 1.8 min (57 atoms, 8 steps) to 4.8 min (57 atoms, 11 steps) on 16 vCPUs, summing to 23 min.", "r²SCAN single point, 8 runs (spin-polarised): from 42 s (58 atoms, 18 k-points) to 9.2 min (57 atoms, 180 k-points) on 16 vCPUs, summing to 21 min.", "Together these used 12 vCPU-hours.", "Its runs, timed or not, include those on the perfect crystal, but not any shared ones behind its element's energy."]}}